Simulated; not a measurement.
{"formula": "SrIn3", "space_group": "P6_3/mmc", "property": "surface energy and work function", "of": {"face": "(1 0 -1 0)", "termination": "Sr, with In at 0.23 Å beneath it as cut"}, "method": {"name": "r²SCAN on a slab", "program": "dft", "known_error": "In our r²SCAN tests, work functions were 0.2 eV too low on average and up to 0.7 (37 faces of 16 crystals), and five elements' mean surface energies within 21% of measurement; compounds' are untested."}, "notes": ["The surface stress is rough: in our test on one face of a metal, it went from 0.8 to 1.9 N/m with the mesh and the thickness.", "The cut breaks 21.7 Sr–In (3.44 to 3.64 Å) bonds per nm², for the two new faces together.", "The slab is bare and stoichiometric. A learned potential (PET-OMat) chose its cut and starting positions, from which r²SCAN relaxed it. A reconstruction may have been missed, and no other thickness was tried.", "The remaining notes are on the crystal's structure and ground state.", "A real form can lie above another if it is made at high pressure or temperature. DFT can also misrank two forms, as r²SCAN puts rutile above anatase, and hcp Co above bcc."], "values": {"surface_energy_J_per_m2": 0.49, "work_function_eV": 3.06, "tensile_surface_stress_averaged_over_directions_N_per_m": -0.1, "outer_atoms_move_out_from_slab_middle_A": {"Sr": -0.3}}, "structure": {"cell": {"a": 7.264, "c": 5.065}, "sites": [["Sr", "2c", "1/3", "2/3", 0.25], ["In", "6h", 0.8518, 0.7036, 0.25]], "relaxed_in": "r²SCAN", "starting_structure": "a calculated one from the Materials Project", "slab": {"atoms": 24, "thickness_A": 18.9, "surface_cell": {"a": 5.07, "b": 7.26, "gamma": 90.0}}}, "ground_state": {"method": "r²SCAN", "program": "dft", "energy_above_hull_meV_per_atom": 57, "magnetic_order": "none"}, "notes_on_the_results": {"notes": ["Another cut of this face gives 0.63 J/m².", "The remaining notes are on the crystal's structure and ground state.", "Another structure of this formula, one from Alexandria in space group Cmcm, lies 19 meV per atom below the crystal."]}, "run_times": {"this_property": ["The learned potential PET-OMat, first guess at the structure, which DFT may not use (8 atoms): 12 s on 4 vCPUs (AMD EPYC).", "The learned potential PET-OMat, screening and relaxations of candidate slabs, 3 runs (at most 112 atoms): from 23 s (1 face) to 2.9 min (11 faces) on 16 vCPUs, summing to 3.9 min.", "r²SCAN relaxation in a fixed cell, 4 runs (24 atoms, cell with vacuum): from 16 s (25 k-points, 4 steps) to 47 s (25 k-points, 8 steps) on 16 vCPUs (AMD EPYC), summing to 2.3 min.", "r²SCAN single point, 4 runs (24 atoms, cell with vacuum): from 17 s (64 k-points) to 47 s (88 k-points) on 16 vCPUs (AMD EPYC), summing to 2.4 min.", "r²SCAN single point, 3 runs (8 atoms): from 18 s (832 k-points) to 77 s (1,088 k-points) on 4 vCPUs (AMD EPYC), summing to 2.5 min.", "Together these used 2.5 vCPU-hours.", "These runs were for 4 cuts of its faces together."]}}